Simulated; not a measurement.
{"formula": "YMn6Ge6", "space_group": "Immm", "property": "magnetic ground state among collinear orders", "method": {"name": "r²SCAN", "program": "dft", "known_error": "On metals of V to Ni other than oxides and halides in our tests, it told rightly whether a magnet has a net moment or is an antiferromagnet in 82 of 96, made strong magnets' net moments 14% too large on average, and gave moments to 13 of 22 that have no magnetic order. Its competing phases and elements may have used any of our builds. Put on one zero, their energies agreed within 0.13 meV per atom in nine of ten, but about one magnetic run in fifty ended in another state."}, "notes": ["The moments are spins alone, and a site's is that within a sphere whose radius is about 0.4 of its atom's shortest bond.", "A label such as Mn1 counts that element's sites, in the structure's order.", "Plain r²SCAN's moments in the antiferromagnetic metals that we tested were about right where the measured ones are large, but 1 to 2 μB too high where those are about 2 μB or less. Plain r²SCAN also gives moments, small or large, to many metals that have no magnetic order."], "caution": "Some of these results are doubtful; see the notes after them.", "values": {"magnetic_order": "antiferromagnetic", "kind_of_order_is_decided_in_this_method": false, "net_moment_μB_per_formula_unit": 0.0, "site_moments_μB": {"Y": [0.2, -0.2, 0.0], "Mn1": [2.48, -2.48, 2.36, -2.36], "Mn2": [2.51, -2.51], "Ge1": [0.13, -0.13, 0.1, -0.1], "Ge2": [0.14, -0.14, 0.0], "Ge3": [0.14, -0.14, 0.0]}, "list_of_orders": [{"order": "the ground state's order (spins opposed in none of the Mn1–Mn2 pairs at 2.58 Å, none of the Mn2–Mn2 pairs at 2.59 Å and half of the Mn1–Mn1 pairs at 4.03 Å)", "energy_meV_per_magnetic_atom": -1.2}, {"order": "parallel spins", "energy_meV_per_magnetic_atom": 0}, {"order": "spins opposed in none of the Mn1–Mn2 pairs at 2.58 Å, none of the Mn2–Mn2 pairs at 2.59 Å and all of the Mn1–Mn1 pairs at 4.03 Å", "energy_meV_per_magnetic_atom": 24}, {"order": "spins opposed in all of the Mn1–Mn2 pairs at 2.58 Å, none of the Mn2–Mn2 pairs at 2.59 Å and all of the Mn1–Mn1 pairs at 4.03 Å", "energy_meV_per_magnetic_atom": 107}]}, "structure": {"cell": {"a": 5.201, "b": 8.142, "c": 8.97}, "sites": [["Y", "2a", 0, 0, 0], ["Mn", "4h", 0, 0.2465, 0.5], ["Mn", "8k", 0.25, 0.25, 0.25], ["Ge", "4g", 0, 0.3465, 0], ["Ge", "4i", 0, 0, 0.3346], ["Ge", "4j", 0.5, 0, 0.1644]], "relaxed_in": "r²SCAN", "starting_structure": "a calculated one from the Alexandria database"}, "ground_state": {"method": "r²SCAN", "program": "dft", "energy_above_hull_meV_per_atom": 49}, "notes_on_the_results": {"notes": ["By their coarse meshes of k-points, the list's energies can be several meV off.", "Another structure of this formula, one from the Materials Project in space group P6/mmm, lies 13 meV per atom below the crystal.", "The magnetic order is undecided, since the lowest states are too close to rank with confidence. One of them has a net moment of 13.2 μB per formula unit, and the values are for another. Spins are parallel out to 2.60 Å, and opposed in half of the Mn1–Mn1 pairs at 4.01 Å and in half of the Mn2–Mn2 pairs at 4.07 Å. The spins form (010) layers 4.1 Å apart, two up and two down.", "This is the lowest state found from 18 collinear starts. The list's distances and energies, per Mn, are from rougher runs with fewer k-points, on the structure relaxed from parallel spins. With the two compared states relaxed and with the full k-points, this state lies 3.6 meV per Mn below parallel spins. The list leaves out further states, from +27 up."]}}